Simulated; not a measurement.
{"formula": "MgGeP2", "space_group": "P-4m2", "property": "lattice thermal conductivity", "of": {"temperature_K": 300}, "method": {"name": "the phonons' Boltzmann equation with three-phonon, four-phonon and isotope scattering, and wave-like tunnelling between branches, on forces from r²SCAN", "program": "The DFT code, phono3py 4.13 and FourPhonon 1.3, with our own scripts for the force constants", "known_error": "In our test of r²SCAN near 300 K on 44 crystals that are bonded in three dimensions, it lay typically 13% above single crystals' measured values and 50% above polycrystals', and one in ten was off by a factor of 2."}, "notes": ["The conductivity is a mean over directions, for the perfect lattice as it is at 0 K, whether or not that survives to this temperature.", "The force constants were fitted to the forces in 128 randomly displaced supercells, with Born charges found by perturbation theory with r²SCAN.", "The strongest bonds set the cubic forces' share, which says little of a loosely held atom.", "The carriers' medians are weighted by the heat that each mode carries, and that of the free path needn't be the product of the other two. These medians follow whichever modes still carry the heat, so more scattering can raise them.", "Branches are counted from the lowest at each wavevector.", "The phonons' mesh has 3,971 wavevectors, and a listed mode's share of the heat is that of all its equivalent wavevectors together. The modes nearest Γ also stand for the longer waves that the mesh misses, so their shares, and those of the lowest frequencies, depend on the mesh.", "The grains' walls are taken to scatter every phonon. The values by axis within one grain include tunnelling.", "The crystal is taken as perfectly ordered, and any mixing of its elements on one kind of site, as in a solid solution, would usually lower the conductivity, and greatly if their masses differ widely.", "Wavevectors q are in the reciprocal axes of the conventional cell."], "values": {"conductivity_W_per_m_K": 31, "conductivity_by_axis_W_per_m_K": {"a": 35, "b": 35, "c": 22}, "isotopically_pure_conductivity_W_per_m_K": 33, "conductivity_in_100_nm_grains_W_per_m_K": 14, "conductivity_by_axis_within_one_100_nm_grain_W_per_m_K": {"a": 17, "b": 17, "c": 8.8}, "frequency_below_which_heat_is_carried_in_100_nm_grains_cm-1": {"50%": 98, "90%": 182}, "percent_of_heat_by_the_lowest_three_branches_in_100_nm_grains": 71, "lattice_thermal_diffusivity_mm2_per_s": 19, "isochoric_heat_capacity_MJ_per_m3_K": 1.64, "heat_carriers": {"median_free_path_nm": 100, "median_speed_km_per_s": 3.2, "median_lifetime_ps": 29, "percent_of_heat_capacity_that_carries_half_the_heat": 2.4}, "frequency_below_which_heat_is_carried_cm-1": {"50%": 71, "90%": 149}, "percent_of_heat_by_frequency_cm-1": {"0 to 20": 8, "20 to 40": 15, "40 to 60": 16, "60 to 80": 17, "80 to 100": 16, "100 to 120": 10, "120 to 140": 6, "140 to 160": 5, "160 to 180": 2, "180 to 200": 1, "over 200": 4}, "percent_of_heat_by_branch": {"1": 31, "2": 31, "3": 22, "4": 7, "5": 7, "6": 1, "7 to 12": 1}, "modes_that_carry_the_most_heat": [{"branch": 2, "at": "q = (1/19, 0, 0)", "equivalent_wavevectors": 4, "frequency_cm-1": 17, "speed_km_per_s": 3.7, "lifetime_ps": 590, "percent_of_heat": 2.3}, {"branch": 3, "at": "q = (1/19, 0, 0)", "equivalent_wavevectors": 4, "frequency_cm-1": 31, "speed_km_per_s": 6.7, "lifetime_ps": 170, "percent_of_heat": 2.1}, {"branch": 3, "at": "q = (1/19, 0, 1/11)", "equivalent_wavevectors": 8, "frequency_cm-1": 45, "speed_km_per_s": 6.4, "lifetime_ps": 95, "percent_of_heat": 2.0}, {"branch": 1, "at": "q = (1/19, 0, 1/11)", "equivalent_wavevectors": 8, "frequency_cm-1": 20, "speed_km_per_s": 3.0, "lifetime_ps": 400, "percent_of_heat": 1.9}, {"branch": 2, "at": "q = (2/19, 1/19, 1/11)", "equivalent_wavevectors": 16, "frequency_cm-1": 42, "speed_km_per_s": 4.2, "lifetime_ps": 110, "percent_of_heat": 1.5}, {"branch": 1, "at": "q = (1/19, 1/19, 0)", "equivalent_wavevectors": 4, "frequency_cm-1": 22, "speed_km_per_s": 3.4, "lifetime_ps": 500, "percent_of_heat": 1.4}, {"branch": 1, "at": "q = (0, 0, 1/11)", "equivalent_wavevectors": 2, "frequency_cm-1": 18, "speed_km_per_s": 3.3, "lifetime_ps": 690, "percent_of_heat": 1.3}, {"branch": 2, "at": "q = (0, 0, 1/11)", "equivalent_wavevectors": 2, "frequency_cm-1": 18, "speed_km_per_s": 3.3, "lifetime_ps": 690, "percent_of_heat": 1.3}], "heat_capacity_weighted_anharmonic_linewidth_percent_of_frequency": 0.67, "cubic_forces_at_classical_thermal_displacements_percent_of_harmonic": 17, "four_phonon_percent_of_heat_carrying_phonons_scattering": 8, "tunnelling_percent_of_conductivity": 0}, "structure": {"cell": {"a": 3.85, "c": 5.927}, "sites": [["Mg", "1a", 0, 0, 0], ["Ge", "1c", 0.5, 0.5, 0.5], ["P", "2g", 0, 0.5, 0.2693]], "relaxed_in": "r²SCAN", "starting_structure": "a calculated one from the Materials Project"}, "ground_state": {"method": "r²SCAN", "program": "dft", "energy_above_hull_meV_per_atom": 72, "magnetic_order": "none"}, "notes_on_the_results": {"notes": ["The conductivity would be 9% higher without four-phonon scattering, and 4% lower in the relaxation-time approximation.", "Our own correction for the longest sound waves, which phono3py's mesh samples poorly, gives 8% of the conductivity.", "By the fitted force constants, the lowest optical mode at Γ is 106 cm⁻¹, moving the atoms mostly perpendicular to c, with 40% of its kinetic energy on P, 33% on Mg and 26% on Ge; and the lowest mode of the waves that double the cell, at R, is 63 cm⁻¹, moving the atoms mostly perpendicular to c, with 67% of its kinetic energy on Ge and 33% on P. A mode can be low because its atoms are heavy, so these shares needn't show which atom is held most loosely.", "A separate calculation of its harmonic spectrum, by frozen waves, found no imaginary mode at its own wavevectors.", "The remaining notes are on the crystal's structure and ground state.", "Another structure of this formula, one from the Materials Project in space group I-42d, lies 68 meV per atom below the crystal.", "At its size, the gap in r²SCAN is typically 20 to 40% too narrow, by our tests, and can be under half the real one."]}, "run_times": {"this_property": ["Drawing of randomly displaced supercells: 1 s on 4 vCPUs (AMD EPYC).", "r²SCAN single point, 126 runs: from 7 s (16 atoms, 18 k-points) to 22 s (32 atoms, 12 k-points) on 4 vCPUs (AMD EPYC), summing to 27 min.", "r²SCAN single point, 6 runs: from 9 s (28 atoms, 20 k-points) to 15 s (32 atoms, 3×3×3 k-mesh) on 16 vCPUs, summing to 71 s.", "r²SCAN DFPT permittivity and Born charges with their ground state (4 atoms, 400 k-points, further k-points of its own for the field's response): 93 s on 4 vCPUs (AMD EPYC).", "phono3py and FourPhonon, phonon Boltzmann transport with three-phonon scattering and randomly sampled four-phonon processes, after a fit of force constants to given forces (4 atoms, 3,971 three-phonon q-points): 2.7 min on 16 vCPUs (Intel Xeon).", "Together these used 2.9 vCPU-hours."]}}